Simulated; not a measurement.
{"formula": "AgZn4Ga", "space_group": "C2/c", "property": "electric field gradients and quadrupole couplings", "method": {"name": "r²SCAN", "program": "dft", "known_error": "In our tests on 74 crystals, 83 quadrupole couplings of various elements lay typically 10% from the measured ones, and within 25% four times in five, though small ones can be far off."}, "notes": ["The gradients are for atoms at rest. Vzz is the tensor's principal value of largest size. A coupling is the size of eQVzz/h, for the isotope's tabulated quadrupole moment Q (Stone, IAEA, INDC(NDS)-0833, 2021). A site's number counts its element's sites in the structure's order."], "caution": "Some of these results are doubtful; see the notes after them.", "structure": {"cell": {"a": 5.529, "b": 13.133, "c": 5.358, "beta": 102.25}, "sites": [["Ag", "4e", 0, 0.1503, 0.25], ["Zn", "8f", 0.2466, 0.4964, 0.9857], ["Zn", "8f", 0.2454, 0.3286, 0.2541], ["Ga", "4e", 0, 0.6592, 0.25]], "relaxed_in": "r²SCAN", "starting_structure": "a calculated one from the Alexandria database"}, "values": {"sites": {"Ag": {"Vzz_1e21_V_per_m2": 3.34, "asymmetry": 0.42}, "Zn1": {"Vzz_1e21_V_per_m2": 4.56, "asymmetry": 0.69, "isotope": "67Zn", "quadrupole_coupling_size_MHz": 13.4, "highest_NQR_line_MHz": 3.74}, "Zn2": {"Vzz_1e21_V_per_m2": 2.78, "asymmetry": 0.94, "isotope": "67Zn", "quadrupole_coupling_size_MHz": 8.19, "highest_NQR_line_MHz": 2.19}, "Ga": {"Vzz_1e21_V_per_m2": 5.65, "asymmetry": 0.03, "Vzz_axis": "at 80° to its shortest bond (to Zn)", "isotope": "69Ga", "quadrupole_coupling_size_MHz": 23.4, "highest_NQR_line_MHz": 11.7}}}, "ground_state": {"method": "r²SCAN", "program": "dft", "energy_above_hull_meV_per_atom": 103, "magnetic_order": "none"}, "notes_on_the_results": {"notes": ["By Löwdin's projections, Ga's p orbital along the axis of Vzz holds 1.04 electrons, and the two across it 1.13 each on average. These counts move charge from anions to cations, so they compare only between sites with like neighbours, and to about 0.03 electron. In our tests an imbalance of under 0.2 electron followed the gradient poorly.", "At Ag, Zn1 and Zn2, a coarser mesh of k-points may change the gradient by up to a quarter, or by 0.04 × 10²¹ V/m² where it is small.", "Where the asymmetry is near 1, Vzz's sign and axis say little."]}, "run_times": {"this_property": ["r²SCAN single point with electric field gradients, 2 runs (12 atoms): 18 s (480 k-points) and 39 s (1,080 k-points) on 16 vCPUs (Intel Xeon).", "r²SCAN single point (12 atoms, 480 k-points): 31 s on 16 vCPUs (Intel Xeon).", "Together these used 23 vCPU-minutes."]}}